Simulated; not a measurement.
{"formula": "Hf3Pt4Bi4", "space_group": "I-42m", "property": "refractive index and optical absorption", "method": {"name": "r²SCAN by independent particles, moved to HSE06's gap, without excitons, local fields, phonons or spin–orbit coupling", "program": "dft", "known_error": "In our tests on 54 crystals with direct gaps over 1.2 eV, it missed the refractive index measured below the gap by 3% on average, while Abbe numbers were about a quarter too high, and absorption near the edge was often only half the measured."}, "notes": ["If p, d or f levels of Pt and Bi form a band edge, spin–orbit coupling mixes them, which can brighten a weak or forbidden transition, though not one that parity forbids.", "The onsets share the error of HSE06's gap. In our tests on nine compounds of Pd, Pt or Ir without moments, none an oxide, fluoride or chloride, HSE06 missed the measured gap by 0.3 eV on average, either way.", "The remaining notes are on the crystal's structure and ground state.", "The ground state's two gaps alone don't show whether spin–orbit coupling has inverted the bands.", "Without spin–orbit coupling, the gap in r²SCAN of a compound of Pb, Bi or Po can be far wider than the real one, as it is in PbTe and Bi₂Te₃."], "caution": "Some of these results are doubtful; see the notes after them.", "values": {"refractive_index_at_long_wavelengths": 4.46, "electronic_permittivity": 19.9, "refractive_index_at_589_nm": 4.88, "refractive_index_at_589_nm_by_polarisation": {"across c": 4.75, "along c": 5.13}, "birefringence_at_long_wavelengths": 0.168, "birefringence_at_589_nm": 0.388, "abbe_number": null, "onset_of_direct_absorption_at_1_per_μm_eV": 0.79, "onset_above_band_gap_eV": 0.28, "onset_of_direct_absorption_at_10_per_μm_eV": 1.31, "direct_absorption_at_589_nm_per_μm": 34, "efficiency_of_an_ideal_solar_cell_0.5_μm_thick_by_direct_absorption_percent": 12.8}, "structure": {"cell": {"a": 6.516, "c": 12.643}, "sites": [["Hf", "2a", 0, 0, 0], ["Hf", "4d", 0, 0.5, 0.25], ["Pt", "8i", 0.2277, 0.2277, 0.1327], ["Bi", "4c", 0, 0.5, 0], ["Bi", "4e", 0, 0, 0.2757]], "relaxed_in": "r²SCAN", "starting_structure": "a calculated one from the Open Quantum Materials Database"}, "ground_state": {"method": "r²SCAN", "program": "dft", "energy_above_hull_meV_per_atom": 57, "magnetic_order": "none"}, "notes_on_the_results": {"notes": ["Every transition is moved up by 0.29 eV, which makes the least direct gap 0.74 eV, as in HSE06. The band gap in HSE06 is 0.51 eV, and without phonons nothing is absorbed between the two.", "The transition across r²SCAN's least direct gap, at Γ, is weak: its Kane energy 2|p|²/m is 0.94 eV, as a mean over polarisations (0.00 across c and 2.8 along c). The first transition at that point whose mean Kane energy is 1 eV or more lies 0.05 eV higher.", "The polarisations' onsets lie close together: their spread, from where one reaches 1 per μm to where all do, is 0.04 eV.", "Up to 8 eV, the mean ε₂, smoothed by 0.1 eV, has a peak of 22 at 2.8 eV.", "Light of 589 nm lies above the direct gap, so the index there is the real part of a complex one, which we haven't tested and which can change fast with the wavelength. The mean index doesn't rise from 656 nm to 486, where it is 4.98 and 4.41, so it has no Abbe number.", "Sunlight (AM1.5G) offers 66.4 mA/cm² above the band gap of 0.51 eV, of which a film 500 nm thick on a mirror, with no reflection at its front, absorbs 55.5 by direct transitions. With only the radiative loss of a perfect absorber with that gap, a film's efficiency would be 12.8%.", "Spin–orbit coupling, which is left out, narrows the least direct gap by 0.13 eV, and may move the onsets by as much.", "Spin–orbit coupling may invert these bands, which would make this spectrum's edge false."]}, "run_times": {"this_property": ["HSE06 single point with band energies (11 atoms, 75 k-points, bands at 4 k-points): 2.2 min on 16 vCPUs (Intel Xeon).", "r²SCAN single point with independent-particle optics (11 atoms, 147 k-points, 190 bands, k·p interpolation between the k-points): 4.1 min on 4 vCPUs (Intel Xeon).", "r²SCAN single point with independent-particle optics (11 atoms, 147 k-points, 1 k-point for the optics, 50 empty bands): 96 s on 4 vCPUs (Intel Xeon).", "Together these used 58 vCPU-minutes."]}}